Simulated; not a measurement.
{"formula": "Ba4Mg(CN2)4F2", "space_group": "P2_1/c", "property": "Seebeck coefficient against doping and temperature", "of": {"carriers": "holes"}, "method": {"name": "Boltzmann equation at a constant relaxation time, on HSE06's bands with spin–orbit coupling, as our own script fitted them to its levels and r²SCAN's", "program": "The DFT code and BoltzTraP2 26.3.1", "known_error": "In our only tests with gaps over 1 eV in r²SCAN, on three oxides and TiCoSb, whose gaps reach 2.2 eV, it fell short of all 14 measured coefficients, typically by a third. Our checks add no k-points between the lines that a note describes, so a value can occasionally be off by several times what they show, above all where many bands cross near an edge, as in a supercell."}, "notes": ["Each mass is that of one parabolic band with as many holes and the same conductivity or Seebeck coefficient.", "The values without an axis are for grains of all orientations side by side. In so low a symmetry the axes are the conductivity's principal ones, which are found anew at each doping and temperature.", "While one sign of carrier conducts, the coefficient depends on how the relaxation time changes with energy, and not on its length. The second set of values has scattering in proportion to the density of states, which in doped crystals missed measurements by more, nearly always falling short, and sometimes had the wrong sign.", "The highest power factor is sought among the dopings of 10¹⁷ to 10²¹ per cm³ that give the coefficient the carriers' own sign, and leave the Fermi level within 0.5 eV of the gap.", "Doping only moves the Fermi level in the static crystal's bands, which is crude at 10²¹ per cm³. Phonon drag and polarons are left out, and whether the crystal can be so doped or so heated isn't calculated.", "The remaining notes are on the crystal's structure and ground state.", "The gap in r²SCAN is typically 20 to 30% too narrow, by our tests."], "structure": {"cell": {"a": 8.393, "b": 8.571, "c": 8.431, "beta": 109.19}, "sites": [["Ba", "4e", 0.2571, 0.1731, 0.7578], ["Ba", "4e", 0.2884, 0.6673, 0.9124], ["Mg", "2a", 0, 0, 0], ["C", "4e", 0.0068, 0.6439, 0.1446], ["C", "4e", 0.4242, 0.0552, 0.1597], ["N", "4e", 0.0014, 0.0427, 0.2555], ["N", "4e", 0.0136, 0.7481, 0.0473], ["N", "4e", 0.2821, 0.0024, 0.0897], ["N", "4e", 0.4362, 0.6122, 0.2674], ["F", "4e", 0.3707, 0.1298, 0.4981]], "relaxed_in": "r²SCAN", "starting_structure": "a calculated one from the Materials Project"}, "values": {"net_doping_per_cm3": [1e+18, 1e+19, 1e+20, 1e+21], "seebeck_coefficient_microvolt_per_K": {"300 K": [608, 411, 227, 82], "600 K": [703, 505, 308, 120], "900 K": [743, 545, 347, 151]}, "seebeck_coefficient_with_scattering_by_density_of_states_microvolt_per_K": {"300 K": [525, 328, 145, 26], "600 K": [630, 432, 237, 63], "900 K": [686, 487, 290, 101]}, "seebeck_coefficient_by_axis_microvolt_per_K": {"best conducting": {"300 K": [597, 400, 217, 81], "600 K": [697, 499, 304, 118], "900 K": [738, 539, 341, 145]}, "second": {"300 K": [610, 414, 244, 87], "600 K": [713, 515, 318, 125], "900 K": [750, 552, 354, 156]}, "third": {"300 K": [626, 429, 227, 76], "600 K": [701, 502, 306, 118], "900 K": [745, 547, 349, 156]}}, "conductivity_over_relaxation_time_1e18_per_ohm_m_s": {"300 K": [0.013, 0.13, 1.2, 9.9], "600 K": [0.0092, 0.091, 0.89, 7.1], "900 K": [0.0063, 0.063, 0.62, 5.1]}, "conductivity_over_relaxation_time_by_axis_1e18_per_ohm_m_s": {"best conducting": {"300 K": [0.018, 0.18, 1.7, 13], "600 K": [0.012, 0.12, 1.2, 9.1], "900 K": [0.0082, 0.081, 0.8, 6.5]}, "second": {"300 K": [0.01, 0.1, 1.0, 9.4], "600 K": [0.0081, 0.081, 0.8, 6.7], "900 K": [0.0058, 0.058, 0.57, 4.8]}, "third": {"300 K": [0.01, 0.1, 0.99, 7.7], "600 K": [0.0072, 0.072, 0.7, 5.4], "900 K": [0.005, 0.05, 0.49, 4.0]}}, "fermi_level_below_the_valence_band_top_eV": {"300 K": [-0.11, -0.05, 0.01, 0.12], "600 K": [-0.3, -0.18, -0.06, 0.09], "900 K": [-0.52, -0.34, -0.16, 0.04]}, "conductivity_mass_in_electron_masses": {"300 K": [2.2, 2.2, 2.3, 2.9], "600 K": [3.1, 3.1, 3.2, 4.0], "900 K": [4.5, 4.5, 4.6, 5.5]}, "seebeck_mass_in_electron_masses": {"300 K": [2.4, 2.4, 2.6, 2.8], "600 K": [2.5, 2.5, 2.5, 2.3], "900 K": [2.3, 2.3, 2.3, 2.1]}, "highest_power_factor_over_relaxation_time_1e10_W_per_m_K2_s": {"300 K": 8.4, "600 K": 12, "900 K": 13}, "doping_at_that_power_factor_per_cm3": {"300 K": 4e+20, "600 K": 5e+20, "900 K": 6e+20}, "seebeck_coefficient_at_that_power_factor_microvolt_per_K": {"300 K": 132, "600 K": 182, "900 K": 194}, "gap_of_these_bands_eV": 4.96}, "ground_state": {"method": "r²SCAN", "program": "dft", "energy_above_hull_meV_per_atom": 0, "magnetic_order": "none"}, "notes_on_the_results": {"notes": ["The bands are r²SCAN's, corrected by a fit to HSE06's own levels at 34 k-points. Near the edges the fit misses a point that is left out of it by about 3 meV, on average.", "The bands have a gap of 4.96 eV, against a gap of 4.18 eV in r²SCAN with spin–orbit coupling.", "Within 0.3 eV of their top, the valence bands have maxima at Γ (one valley), at Γ (one valley, 0.06 eV lower) and at the zone-boundary point k = (0, 0.5, 0.5) (one valley, 0.18 eV lower). Here k is in the reciprocal axes of the conventional cell. Valleys with a barrier of under 15 meV between them count as one. Where two bands cross, the interpolation can make the crossing look like a valley.", "The sums count the calculated bands' states within 1.2 eV of the band edges, with BoltzTraP2's limit on the Fermi function's argument (fd._FD_XMAX) set to 60. For the second set, our script finds the mean squared velocity at each energy in bins of 0.005 meV, on up to eight randomly shifted k-meshes.", "BoltzTraP2 interpolated the bands from 294 k-points that symmetry leaves distinct, and misses further points near the edges by about 1 meV. The crystal's lattice planes lie up to 8.6 Å apart, so each k-point near a band edge was put on a line of 12 across the zone, at right angles to those planes. As a check, the sums were repeated with lines of half as many, and with a Fourier series that is smoother from one line to the next, each time with other random shifts. That changes the given tables of Seebeck coefficients and conductivities by 4% or less, with a coefficient's size taken as at least 86 μV/K and at most 500."]}, "run_times": {"this_property": ["r²SCAN+SOC single point with band energies, 5 runs (38 atoms, 3×3×3 k-mesh): from 21 s (bands at 4 k-points) to 2.3 min (bands at 51 k-points) on 16 vCPUs (AMD EPYC), summing to 5.6 min.", "Gaussian-process model of a hybrid's correction to the bands, 3 runs: 1 to 2 s each on 4 vCPUs (AMD EPYC), summing to 4 s.", "HSE06+SOC single point with band energies, 4 runs (38 atoms, 6 k-points, light settings): from 2.0 min to 3.3 min (both of those: bands at 6 k-points) on 32 vCPUs, summing to 10 min.", "r²SCAN+SOC single point with band energies, 4 runs (38 atoms, 3×3×3 k-mesh): from 3.0 min to 4.4 min (both of those: bands at 49 k-points) on 16 vCPUs (Intel Xeon), summing to 15 min.", "BoltzTraP2, band interpolation and Boltzmann transport, 3 runs (38 atoms, 22 bands): from 18 s (150 irreducible k-points) to 22 s (294 irreducible k-points) on 4 vCPUs (AMD EPYC), summing to 61 s.", "BoltzTraP2, band interpolation and search for valleys (38 atoms, 22 bands, 105 irreducible k-points): 3 s on 4 vCPUs (AMD EPYC).", "Together these used 11 vCPU-hours."]}}